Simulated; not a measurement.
{"formula": "As2O3", "space_group": "P2_1/c", "property": "the gap in a hybrid whose share of exact exchange follows the crystal's screening", "method": {"name": "a dielectric-dependent hybrid, starting from the crystal as relaxed in r²SCAN+rVV10", "program": "dft", "run_in": "DD-r²SCANH with spin–orbit coupling", "in_general": "DD-r²SCANH is r²SCAN with a share 1/ε∞ of exact exchange at every range. Elements beyond Ni bring spin–orbit coupling, except beside some lanthanides. Zero-point motion, narrowing wide gaps by up to 1 eV, is omitted. Allowing for both, over 39 solids (Riemelmoser et al., 2026, Nat. Commun. 17, 8323) its mean error was 0.1 eV for gaps under 4.5 eV and 0.4 above. HSE06 rivals it only below 2 eV. The DFT code gives the permittivity and the levels, and our own scripts find the band edges among them.", "caveats": ["This hybrid has no fitted number, but its authors chose r²SCAN as its base by agreement with measured band gaps, and this crystal may have been among those compared."]}, "values": {"band_gap_by_DD-r²SCANH_in_eV": 6.09, "excess_of_the_least_direct_gap_over_the_band_gap_by_DD-r²SCANH_in_eV": 0.22, "electronic_permittivity_by_r²SCAN": 3.82}, "structure": {"cell": {"a": 4.525, "b": 12.846, "c": 6.68, "beta": 127.92}, "sites": [["As", "4e", 0.1551, 0.1481, 0.1493], ["As", "4e", 0.2852, 0.099, 0.7412], ["O", "4e", -0.0005, 0.5998, 0.6564], ["O", "4e", 0.1408, 0.2177, 0.5678], ["O", "4e", 0.313, 0.6399, 0.4491]], "relaxed_in": "r²SCAN+rVV10", "starting_structure": "a measured one from the Crystallography Open Database"}, "notes_on_the_results": {"notes": ["The DFT code calculated the crystal as relaxed in r²SCAN+rVV10, with no atom moved, in the dielectric-dependent hybrid DD-r²SCANH, which here is r²SCAN with 26.2% exact exchange at every range.", "That share is the inverse of the electronic permittivity, which by perturbation theory in r²SCAN is 3.82, the mean of the principal values 3.61, 3.76 and 4.09.", "Band gap in DD-r²SCANH, with spin–orbit coupling: 6.09 eV, indirect, from a point near k = (0.08, 0, 0.09) to a point near k = (0.37, 0, −0.62). The least direct gap is 6.30 eV, at a point near k = (0.37, 0, −0.62). Without the coupling the band gap is the same. Here k is in the reciprocal axes of the conventional cell."]}, "run_times": {"this_calculation": ["r²SCAN DFPT permittivity and Born charges with their ground state (20 atoms, 30 k-points, 288-point k-mesh for the field's response in a reduced basis): 3.8 min on 16 vCPUs (AMD EPYC).", "r²SCAN-based global hybrid single point with band energies (20 atoms, 16 k-points, bands at 9 k-points): 90 s on 16 vCPUs (AMD EPYC).", "r²SCAN+SOC single point with band energies (20 atoms, 20 k-points, with a search for the band edges over many further k-points): 15 min on 16 vCPUs (Intel Xeon).", "r²SCAN-based global hybrid+SOC single point with band energies (20 atoms, 16 k-points, bands at 3 k-points): 5.9 min on 32 vCPUs (Intel Xeon).", "Together these used 8.5 vCPU-hours."]}}